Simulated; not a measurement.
{"formula": "La4O4SeS2", "space_group": "Amm2", "property": "Bader charges", "method": {"name": "r²SCAN, with Bader's analysis of the density", "program": "our DFT code", "known_error": "In our tests on over 100 crystals, our DFT code's and VASP's mean charges of an element differed by 0.01 e in the median, and by about 0.3 e at most, in perchlorates, where our DFT code's match a calculation with all the electrons."}, "notes": ["A Bader charge is not an oxidation state: in a salt it's usually smaller, and in an alloy it also counts how the atoms share the space.", "Our own script averages the atoms' charges, and gives any maximum of the density on a bond between two like atoms of a non-metal or metalloid to those atoms.", "The remaining notes are on the crystal's structure and ground state.", "The gap in r²SCAN is typically 20 to 30% too narrow, by our tests."], "values": {"mean_charges_e": {"La": 2.06, "O": -1.36, "Se": -1.26, "S": -0.77}, "mean_basin_volumes_Å3": {"La": 19.8, "O": 14.5, "Se": 33.4, "S": 27.5}}, "structure": {"cell": {"a": 8.531, "b": 4.068, "c": 13.026}, "sites": [["La", "2a", 0, 0, 0], ["La", "2b", 0.5, 0, 0.011], ["La", "4c", 0.2392, 0, 0.6866], ["O", "2a", 0, 0, 0.5892], ["O", "2b", 0.5, 0, 0.6118], ["O", "4c", 0.246, 0, 0.0866], ["Se", "2a", 0, 0, 0.3113], ["S", "4c", 0.3735, 0, 0.3504]], "relaxed_in": "r²SCAN", "starting_structure": "a calculated one, made by putting other elements into a structure from the Materials Project or the Crystallography Open Database and relaxing it with the learned potential PET-OMat"}, "ground_state": {"method": "r²SCAN", "program": "our DFT code", "energy_above_hull_meV_per_atom": 2, "magnetic_order": "none"}, "run_times": {"this_property": ["Our DFT code, r²SCAN single point with Bader charges (11 atoms, 162 k-points): 30 s on 4 vCPUs (AMD EPYC)."]}}